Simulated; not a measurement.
{"formula": "RaOsF6", "space_group": "R-3m", "property": "electric field gradients and quadrupole couplings", "method": {"name": "r²SCAN", "program": "dft", "known_error": "These runs use the DFT code's usual PAW data, as the ground state did."}, "notes": ["The gradients are for atoms at rest. Vzz is the tensor's principal value of largest size. A coupling is the size of eQVzz/h, for the isotope's tabulated quadrupole moment Q (Stone, IAEA, INDC(NDS)-0833, 2021).", "Spin–orbit coupling is left out, which can move the gradients at and beside Os. In our tests it moved some heavy elements' by next to nothing, and Bi's in Bi₂Se₃ by over half.", "We haven't compared a gradient at Ra and Os with measurement, so the known error doesn't cover it.", "The gradients are those of the magnetic state, whose order, uneven filling of the orbitals or slight distortion can give a site a gradient or an asymmetry that the structure's symmetry forbids. Where it makes a site's atoms differ, the largest is given. An NQR line leaves out the hyperfine field of that order, which would split it.", "The gradient at Os depends on how its open d shell is filled, which spin–orbit coupling, left out here, can change. In our tests on four salts of Fe with nearly degenerate d orbitals, the splittings were mostly 1.6 to 3 times too large.", "The remaining notes are on the crystal's structure and ground state.", "Nearly all the compounds of Ra from which the hull is built are copies of like elements' compounds, so a missing competing phase is likelier than usual.", "With spin–orbit coupling a gap in r²SCAN is usually too narrow, so it needn't be nearer the real one than the gap without.", "The magnetic orders were compared without spin–orbit coupling, which is strong on Os, and can change which is lowest.", "r²SCAN can choose the wrong magnetic order, or give one to a crystal that really has none."], "caution": "The crystal's structure or ground state is in some doubt; see the notes after the results.", "structure": {"cell": {"a": 7.683, "c": 7.318}, "sites": [["Ra", "3a", 0, 0, 0], ["Os", "3b", 0, 0, 0.5], ["F", "18h", 0.1184, 0.8816, 0.6568]], "relaxed_in": "r²SCAN", "starting_structure": "a guess, made by putting other elements into another crystal's structure, with its cell estimated from like compounds, by learned potentials and a fit to DFT's volumes"}, "values": {"sites": {"Ra": {"Vzz_1e21_V_per_m2": 11.2, "asymmetry": 0.0}, "Os": {"Vzz_1e21_V_per_m2": -51.1, "asymmetry": 0.0, "Vzz_axis": "along c", "isotope": "189Os", "quadrupole_coupling_size_MHz": 1063, "highest_NQR_line_MHz": 531}, "F": {"Vzz_1e21_V_per_m2": 13.4, "asymmetry": 0.07}}}, "ground_state": {"method": "r²SCAN", "program": "dft", "energy_above_hull_meV_per_atom": 0, "magnetic_order": "ferromagnetic", "kind_of_order_is_decided_in_this_method": false}, "notes_on_the_results": {"notes": ["By Löwdin's projections in the DFT code, Os's d orbitals hold 5.72 electrons, and dxy + dx²−y² − (dxz + dyz)/2 − dz² is −0.69, with z along the axis of Vzz. These counts move charge from anions to cations, so they compare only between sites with like neighbours, and to about 0.03 electron. A positive imbalance makes Vzz more positive, but uneven p orbitals, which aren't counted, often outweigh it.", "The remaining notes are on the crystal's structure and ground state.", "The magnetic order is undecided, since the lowest states are too close to rank with confidence.", "The gap depends on the order: in r²SCAN and on the same k-points, another state, with opposed spins and no net moment, has a gap that is 0.07 eV wider.", "Without a U, the gap in r²SCAN of a compound with moments on an open d shell can be several times too narrow.", "By the formula's charges, its Os has four 5d electrons, and in an octahedron spin–orbit coupling usually leaves such an ion with no moment (J = 0). So the real crystal may well have no moments on Os, and no order of them. In our tests K₂OsBr₆ and Ba₂YIrO₆ kept their moments even with the coupling, though both are really non-magnetic (Warzanowski et al., doi:10.1103/PhysRevB.108.125120, 2023; and Hammerath et al., arXiv:1707.06027, 2017)."]}, "run_times": {"this_property": ["r²SCAN single point with electric field gradients (8 atoms, 432 k-points, spin-polarised): 82 s on 4 vCPUs (Intel Xeon).", "r²SCAN single point (8 atoms, 432 k-points, spin-polarised): 47 s on 4 vCPUs (Intel Xeon).", "Together these used 8.6 vCPU-minutes."]}}